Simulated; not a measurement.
{"formula": "La3NiSn2", "space_group": "Pnma", "property": "magnetic ground state among collinear orders", "method": {"name": "r²SCAN", "program": "dft", "known_error": "On metals with no moment on V to Ni or in an f shell in our tests, it told rightly whether a magnet has a net moment or is an antiferromagnet in 4 of 7, gave moments to 7 of 18 that have no magnetic order, and made weak magnets' moments several times too large. Its competing phases and elements may have used any of our builds. Put on one zero, their energies agreed within 0.13 meV per atom in nine of ten, but about one magnetic run in fifty ended in another state."}, "notes": ["The moments are spins alone, and a site's is that within a sphere whose radius is about 0.4 of its atom's shortest bond.", "A label such as La1 counts that element's sites, in the structure's order.", "The values with spin–orbit coupling rest on a further run, with no atom moved and the spins started along c. All the others leave it out.", "The polarisation is averaged over about 0.1 eV.", "r²SCAN can give a metal moments that are too large, or that the real one lacks, and can choose the wrong order."], "caution": "Some of these results are doubtful; see the notes after them.", "values": {"magnetic_order": "ferromagnetic", "kind_of_order_is_decided_in_this_method": false, "net_moment_μB_per_formula_unit": 0.96, "magnetisation_T": 0.062, "site_moments_μB": {"La1": 0.08, "La2": 0.12, "La3": 0.1, "Ni": -0.04}, "spin_polarisation_at_fermi_level_percent": 53, "with_spin_orbit": {"net_spin_moment_μB_per_formula_unit": 0.95}, "without_it_on_the_same_k_points": {"net_spin_moment_μB_per_formula_unit": 0.95}, "list_of_orders": [{"order": "parallel spins", "energy_meV_per_magnetic_atom": 0}, {"order": "no moments", "energy_meV_per_magnetic_atom": 26}]}, "structure": {"cell": {"a": 12.666, "b": 4.572, "c": 12.406}, "sites": [["La", "4c", 0.0608, 0.25, 0.1269], ["La", "4c", 0.2272, 0.25, 0.7995], ["La", "4c", 0.3842, 0.25, 0.0511], ["Ni", "4c", 0.1246, 0.25, 0.3634], ["Sn", "4c", 0.3007, 0.25, 0.4927], ["Sn", "4c", 0.4828, 0.25, 0.8086]], "relaxed_in": "r²SCAN", "starting_structure": "a calculated one from the Alexandria database"}, "ground_state": {"method": "r²SCAN", "program": "dft", "energy_above_hull_meV_per_atom": 24}, "notes_on_the_results": {"notes": ["By their coarse meshes of k-points, the list's energies can be several meV off.", "The magnetic order is undecided, since a rougher run with opposed spins, which are slight within the atomic spheres, ended near or below parallel spins and wasn't followed up. The values are for the lowest of the other states.", "No state is clearly lower than this one, of those found from seven collinear starts. The list's distances and energies, per La, are from rougher runs with fewer k-points, on the structure relaxed from parallel spins. With the two compared states relaxed and with the full k-points, the best other state lies 22 meV per La higher. One rougher run, whose opposed spins are slight within the atomic spheres, ended 0.5 meV per La above parallel spins, and isn't counted among the other states. So parallel spins may lead by less or not at all."]}}